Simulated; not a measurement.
{"formula": "Ca2Au3Zn", "space_group": "Cm", "property": "optical response and colour of a metal", "method": {"name": "r²SCAN", "program": "dft", "known_error": "In our tests on 21 metals, its reflectance near 633 nm missed the measured one by 4 percentage points in the median, but by 19 to 28 in copper, TiN and AuAl₂, and in an earlier test by 38 in VN."}, "notes": ["The spectrum is that of independent particles, without local fields or spin–orbit coupling. The free electrons' damping isn't calculated, but taken as 0.1 eV. The transitions between bands are smeared by 0.1 eV, and their lifetimes, which would smooth peaks and dips, are left out.", "A reflectance is a flat surface's at normal incidence, and the colour is that of its mirror reflection in daylight. They and ε are means over polarisations. The film is free-standing and has that mean ε, and the sunlight is AM1.5G. The sphere is far smaller than the wavelength, and a value for a range is a mean over photon energy. The dip is the lowest clear local minimum from 390 to 750 nm, and its place is only rough.", "r²SCAN puts the filled d bands of Au too high, so any transitions from them begin too low, in a true metal by some tenths of an eV.", "The lowest plasmon is taken as the first energy at which ε₁ rises through zero with an ε₂ under 2, or under 5 if that zero is sharp. The strongest peak of energy loss can lie far higher. Over 8 eV ε₁ often grazes zero, so the plasmon can be many eV wide, and another zero could have counted. Its energy hasn't been tested against measurement."], "values": {"unscreened_plasma_energy_of_free_electrons_eV": 5.2, "least_unscreened_plasma_energy_over_polarisations_eV": 4.71, "polarisation_of_plasmon_and_onset": "in the direction in which the crystal conducts best", "lowest_plasmon_eV": 8.81, "interband_onset_eV": null, "reflectance_percent": {"450 nm": 62, "550 nm": 51, "633 nm": 50, "650 nm": 50}, "permittivity_at_633_nm": {"ε1": -3.8, "ε2": 12}, "dip_in_reflectance": {"wavelength_nm": 590, "reflectance_percent": 49}, "interband_ε2": {"0.5 eV": 66, "0.75 eV": 39, "1 eV": 20, "1.25 eV": 14, "1.5 eV": 13, "2 eV": 12, "3 eV": 6.8, "5 eV": 5.5}, "plasmonic_quality_−ε1/ε2_at_633_nm": 0.31, "colour_CIELAB": {"L*": 77, "a*": 1, "b*": -9, "C*": 9}, "sunlight_absorbed_by_an_opaque_piece_percent": 35, "daylight_through_a_10_nm_film_percent": 33, "width_of_hyperbolic_range_eV": 0.0, "absorption_of_a_small_sphere_in_water_um2_per_um3": {"400 to 700 nm": 23, "700 to 1350 nm": 8.1}, "mean_interband_ε2_from_800_to_2500_nm": 27}, "structure": {"cell": {"a": 10.756, "b": 4.544, "c": 7.164, "beta": 131.94}, "sites": [["Ca", "2a", 0, 0, 0], ["Ca", "2a", 0.093, 0, 0.587], ["Au", "2a", 0.3681, 0, 0.16], ["Au", "2a", 0.4095, 0, 0.6237], ["Au", "2a", 0.7063, 0, 0.4038], ["Zn", "2a", 0.7169, 0, 0.0356]], "relaxed_in": "r²SCAN", "starting_structure": "a calculated one from the Open Quantum Materials Database"}, "ground_state": {"method": "r²SCAN", "program": "dft", "energy_above_hull_meV_per_atom": 0, "magnetic_order": "none"}, "notes_on_the_results": {"notes": ["The free electrons' plasma energy is 5.20 eV (5.9 along b, 4.9 at 31° from c and 4.7 at 11° from a). The plasmon is given for light polarised in the direction in which the crystal conducts best. That polarisation's ε₁ first rises through zero at 3.89 eV, but with an ε₂ of 5.1 that is too damped to count as a plasmon. The lowest zero that is sharp, or has little loss, is the plasmon at 8.81 eV.", "Up to 8 eV, the mean ε₂ of the transitions between bands has a local peak of 5.9 at 4.7 eV. For light polarised in the direction in which the crystal conducts best, the ε₂ of the transitions between bands is already over 1 at 0.3 eV, the lowest energy that is looked at, so no onset is given. A clear window, in which it stays under 1 just above the plasmon, is looked for only where the plasmon lies under 5 eV.", "At 633 nm, by axis, ε is −9.4 + 17i nearly perpendicular to the bc plane, −3.1 + 13i along b and 1.1 + 7.0i at 4° from c. Depending on the polarisation, the reflectance runs from 33 to 64%, a contrast of 31 points.", "Between 0.5 and 5 eV, a small sphere of it in water absorbs with its most prominent peak at 3.36 eV, where its cross-section for each volume is 78 μm² per μm³ and ε is −3.4 + 3.3i for the polarisation that absorbs most. The sphere's plasmon needs ε₁ near −3.5 and a small ε₂.", "From 3.86 eV to 5.13 eV, ε₁ is negative for one polarisation and positive for another, and that is the widest of several such stretches. But to count as hyperbolic it has to be larger in size than ε₂ in both, and no such range is 0.05 eV wide. Within that stretch it comes nearest at 4.64 eV, where ε is −1.1 + 5.4i at 24° from a and 0.97 + 5.1i at 18° from c."]}, "run_times": {"this_property": ["r²SCAN single point with independent-particle optics (6 atoms, 480 k-points, 240-point k-mesh for the optics, 94 bands, k·p interpolation between the k-points): 1.7 min on 4 vCPUs (AMD EPYC)."]}}